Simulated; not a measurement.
{"property": "adsorption energy", "adsorbate": "SiH3(NSi2H6)", "adsorbate_name": "trisilylamine", "adsorbate_formula": "H9NSi3", "surface": "a free sheet of graphene", "series": ["Adsorption of the monoaminosilanes on a free sheet of graphene, changing the amino group", "Adsorption of SiH3(NSi2H6) on layered materials, changing the material"], "definition": "The energy of the slab with one adsorbate, less those of the relaxed clean slab and the free adsorbate, so that a negative one means binding. It has no zero-point, thermal or spin–orbit term.", "method": "Plane-wave PAW DFT, with a dipole correction and Gaussian smearing of 0.2 eV, extrapolated to none. r²SCAN+rVV10 relaxed the slabs at a cutoff of 570 eV with a shifted 3×3 mesh. rev-vdW-DF2 and RPBE-D3 are self-consistent single points on those structures, at 510 eV. D3 is the dftd3 library's, with zero damping for RPBE. The free adsorbate is in a box, at Γ with 0.01 eV of smearing, relaxed from a conformer that the learned potential OrbMol chose. The DFT code's cutoffs are the middle of a smooth edge, and its single points have its search for lower electronic states. The slab's runs have no spin.", "slab": "The sheet has the bulk crystal's lattice, and one atom is held so that it can't drift. Its cell has 50 C, and one adsorbate on one side, which is 0.77 per nm².", "search": "The learned potential PET-MAD with D3 and another learned potential proposed poses from 240 starts and 48 further moves. DFT took a few steps in 9 trials, and went on to relax 3. The search was for the whole molecule, and didn't look for its reactions, whose products may lie much lower. Starts were put in contact, so a barrier may lie between the gas and a structure here.", "known_errors": "Against 9 measured energies of hydrocarbons, N₂ and CO on graphite or graphene, r²SCAN+rVV10 passed our check. It missed them by 0.01 eV on average (3% of their mean), and changes between like cases by 0.02 eV (7%). The other methods' errors in the energies were 6% in rev-vdW-DF2 and 6% in RPBE-D3. None of those adsorbates had Si, so this case counts as unchecked. In 76 adsorptions of molecules on silicon and, less often, its oxide and nitride, mostly weak ones, the mean differences from our values corrected to CCSD(T) were 8% (0.05 eV) for r²SCAN+rVV10, 10% for rev-vdW-DF2, 12% for ωB97M-V, 15% for RPBE-D3 and 17% for HSE06-D3. In 70 random cases, two searches that were at least as thorough as this one differed by over 0.05 eV in five (by up to 1.2 eV, or about 50%), and in a sixth only one of them found a minimum with the molecule whole. So a lower structure is missed in a few per cent or more. In 25 cases, 1.3 to 2 times the area moved the energy by 0.02 eV on average (1%), and 0.19 at most. In 27 cases on nine crystalline faces, a slab half as thick again moved it by 0.01 eV on average (1%) and 0.08 at most, but on rutile TiO₂(110) the thickness moved it by up to 0.3 eV (12%).", "adsorption_energy_eV": {"r²SCAN+rVV10": -0.5, "rev-vdW-DF2": -0.52, "RPBE-D3": -0.49}, "agreement": "The 3 functionals agree on the sign. They span 0.03 eV, or 6% of r²SCAN+rVV10's value.", "log10_of_the_desorption_rate_per_s": {"about": "Only an estimate, which takes the binding energy for the barrier. Its prefactor of 1e16 per second is assumed, and could be off by two or three powers of ten. Each 0.1 eV of error in the energy is about another, and r²SCAN+rVV10 mostly binds too strongly, so the true rate is probably higher, and may lie outside the range. A reaction may come first.", "150 °C": {"r²SCAN+rVV10": 10, "range_over_the_functionals": [10, 10]}, "300 °C": {"r²SCAN+rVV10": 12, "range_over_the_functionals": [11, 12]}}, "in_r²SCAN+rVV10": {"geometry": {"about": "A bond here is a distance within 0.4 Å of the sum of two covalent radii, or 0.3 Å with H.", "binding": "No atom of it is within bonding distance of the surface, and it has no ordinary hydrogen bond.", "pair_that_comes_nearest_to_a_bond_ang": {"adsorbate Si to surface C": 3.55}, "height_of_its_lowest_N_over_the_outermost_C_ang": 3.41, "largest_move_in_the_slab_but_for_H_ang": {"C": 0.02}, "shortest_distance_to_its_periodic_images_ang": 7.13}, "parts_of_the_energy_eV": {"straining_the_slab": 0.0, "straining_the_adsorbate": 0.05, "joining_the_two_in_those_shapes": -0.55}, "rVV10's_term_within_the_whole_eV": -0.34, "bader_charges_e": {"net_on_the_adsorbate's_atoms": 0.0}, "dipole_of_the_free_adsorbate_debye": 0.01, "work_function_clean_and_covered_eV": [4.27, 4.38], "other_relaxed_structures": [{"binding": "No atom of it is within bonding distance of the surface, and it has no ordinary hydrogen bond.", "energy_from_the_same_zero_eV": -0.45}], "structure": {"about": "In Å, from the slab's nearest atom, with z along the outward normal.", "cell_ang": [[12.274, 0.0, 0.0], [-6.137, 10.629, 0.0], [0.0, 0.0, 21.0]], "adsorbate": ["Si 2.46 -4.57 3.51", "H 2.47 -5.04 4.93", "H 3.68 -5.09 2.85", "H 1.24 -5.10 2.86", "Si 0.95 -1.97 3.52", "N 2.45 -2.83 3.41", "Si 3.95 -1.96 3.52", "H -0.12 -2.76 2.86", "H 0.54 -1.74 4.94", "H 1.09 -0.65 2.87", "H 5.02 -2.75 2.86", "H 3.80 -0.64 2.86", "H 4.36 -1.72 4.93"], "nearest_atoms_of_the_slab": ["C 0.00 0.00 0.00", "C 3.68 -6.38 -0.01", "C 4.91 0.00 0.00", "C -1.23 -2.13 0.00", "C 6.14 -2.13 0.00", "C 1.23 -6.38 -0.01", "C 4.91 -5.67 0.00", "C 3.68 0.71 0.00", "C -1.23 -3.54 0.00", "C 4.91 -1.42 -0.01", "C 0.00 -1.42 -0.01", "C 0.00 -5.67 0.00", "C 1.23 0.71 0.00", "C 6.14 -3.54 0.00", "C 2.46 -5.67 -0.02", "C 4.91 -4.25 0.00", "C 2.46 0.00 0.00", "C 2.46 -4.25 -0.02", "C 0.00 -4.25 0.00", "C 3.68 -2.12 -0.01", "C 1.23 -2.13 -0.01", "C 3.68 -3.54 -0.01", "C 2.46 -1.42 -0.01", "C 1.23 -3.54 -0.01"]}}, "orbital_levels_from_the_vacuum_eV": {"about": "An empty level within 1.2 eV of the vacuum is left out.", "r²SCAN+rVV10": {"free_adsorbate": {"highest_filled": -6.68}}}, "runs_below": "They are those on the slab with its adsorbate, and any that ran out of memory. The references' had like inputs, and are left out with their warnings. The first steps were stopped after six on purpose, which the DFT code can call a failure.", "run_times": ["relaxations with a learned potential, and not DFT (63 atoms): 26 s on one shared H100.", "search for poses with the learned potential PET-MAD-S 1.6.0 and D3 (63 atoms): 990 s on 16 vCPUs (AMD EPYC).", "r²SCAN+rVV10 first steps from several poses in the DFT code, 3 runs (63 atoms): 183 to 413 s each on 8 vCPUs (AMD EPYC, Intel Xeon).", "r²SCAN+rVV10 relaxation, 3 runs (63 atoms): 33 to 502 s each on 8 vCPUs (AMD EPYC, Intel Xeon).", "r²SCAN+rVV10 single point, 2 runs (63 atoms): 77 to 152 s each on 8 vCPUs (Intel Xeon).", "rev-vdW-DF2 and RPBE single points (63 atoms): 116 s on 8 vCPUs (Intel Xeon)."]}